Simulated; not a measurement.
{"formula": "Y4Nb2Al3C3", "space_group": "C2/c", "property": "Bader charges", "method": {"name": "r²SCAN, with Bader's analysis of the density", "program": "our DFT code", "known_error": "In our tests on over 100 crystals, our DFT code's and VASP's mean charges of an element differed by 0.01 e in the median, and by about 0.3 e at most, in perchlorates, where our DFT code's match a calculation with all the electrons."}, "notes": ["Sites are numbered by element in the order of the structure's list, and are given only where an element's atoms differ by 0.05 e or more.", "A Bader charge is not an oxidation state: in a salt it's usually smaller, and in an alloy it also counts how the atoms share the space.", "Our own script averages the atoms' charges, and gives any maximum of the density on a bond between two like atoms of a non-metal or metalloid to those atoms.", "Electrons between the atoms, as in an electride, count as an atom's unless the density has a maximum there."], "structure": {"cell": {"a": 10.378, "b": 6.013, "c": 14.844, "beta": 104.24}, "sites": [["Y", "8f", 0.1181, 0.0741, 0.1002], ["Y", "8f", 0.2102, 0.0896, 0.3999], ["Nb", "8f", 0.0634, 0.4113, 0.927], ["Al", "4e", 0, 0.8353, 0.25], ["Al", "8f", 0.1254, 0.459, 0.2477], ["C", "4c", 0.25, 0.25, 0], ["C", "8f", 0.0735, 0.2791, 0.4999]], "relaxed_in": "r²SCAN", "starting_structure": "a calculated one from the Open Quantum Materials Database"}, "values": {"mean_charges_e": {"Y": 1.64, "Nb": 1.22, "Al": -0.97, "C": -2.02}, "charges_of_unlike_sites_e": {"C1": -2.06, "C2": -2.0}, "mean_basin_volumes_Å3": {"Y": 15.7, "Nb": 15.8, "Al": 27.3, "C": 16.1}}, "ground_state": {"method": "r²SCAN", "program": "our DFT code", "energy_above_hull_meV_per_atom": 77, "magnetic_order": "none"}, "run_times": {"this_property": ["Our DFT code, r²SCAN single point with Bader charges (24 atoms, 243 k-points): 22 s on 16 vCPUs (AMD EPYC)."]}}